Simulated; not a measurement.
{"material": "amorphous In₃₉Ga₃₂Sn₂₉ oxide", "family": "amorphous oxide semiconductors", "design": {"base": "In", "second": "Sn", "second_percent": 29, "third": "Ga", "third_percent": 32, "fourth": null, "fourth_percent": 0}, "nominal_atomic_percent": {"Ga": 12.1, "In": 14.74, "O": 62.19, "Sn": 10.96}, "method": "One cell of this glass, which learned potentials quenched from the melt and DFT then relaxed. One cell's values scatter about the glass's. Springs kept the hot anions from pairing. So fast a quench leaves more disorder than a real glass has, and the composition may really crystallise or unmix. VASP then calculated the cells in r²SCAN+rVV10 at one k-point, without spin. A cell counts as relaxed if no force is over 0.15 eV/Å. A learned potential proposes how the ions follow a strain or a field, and directions in which it slides are pinned. That can leave one cell's modulus a fifth too high. The moduli are Voigt's averages, an upper bound. Neighbours are counted within 1.32 times the cation's usual distance to its three nearest anions, and their means are over the cations. The mean bond length averages each kind of bond's median. The formation energy is from the elements' crystals and molecules, whose runs had their own cutoff and k-meshes, with no correction. The electrons' responses are plain r²SCAN's. The spectrum is of independent electrons on a finer mesh, with the empty bands raised by HSE06's shift. Tauc's line is fitted where α is 30,000 to 200,000 per cm, and no gap is given where it ends well below the cells' lowest transitions. The index is at 633 nm, from ε∞ in a finite field, with that spectrum's dispersion.", "check_against_measurements": {"summary": "Against measurements on dense films and bulk glasses of oxides and oxynitrides, this method's mean error, and its root-mean-square error in a change, were: density 1% low and 5% (45 cases); Young's modulus 18% low and 21% (29 cases); index 1% high and 3% (34 cases); dielectric constant κ 3% low and 37% (76 cases); Tauc gap 13% low and 23% (31 cases, and 1 with no value). Over amorphous materials of all sorts, they were 1% high and 2% for 50 bond lengths, and 1% high and 13% for 53 coordination numbers. No formation energy or thermal conductivity was compared.", "properties": {"density": {"bar": "met", "least_change_taken_as_resolved": "12%"}, "Young's modulus": {"bar": "missed, with an error in a change of 21% (23% among films), against a bar of 11% and 64% for predicting no change", "least_change_taken_as_resolved": "26%"}, "refractive index": {"bar": "missed, with an error in a change of 4.1% among films, against a bar of 3.5% and 19% for predicting no change", "least_change_taken_as_resolved": "7%"}, "dielectric constant κ": {"bar": "missed, with an error in a change of 37% (45% among films), against a bar of 15% and 90% for predicting no change", "least_change_taken_as_resolved": "57%"}, "mean bond length": {"bar": "missed, with an error in a change of 2.7% among films, against a bar of 2% and 22% for predicting no change", "least_change_taken_as_resolved": "4%"}, "mean coordination number": {"bar": "missed, with an error in a change of 13% (15% among films), against a bar of 10% and 69% for predicting no change", "least_change_taken_as_resolved": "17%"}}}, "atoms_in_the_cell": {"Ga": 13, "In": 15, "O": 64, "Sn": 11}, "density_g_per_cm3": 6.386, "youngs_modulus_gpa": 112.391, "mean_coordination": 5.462, "mean_bond_length_angstrom": 2.064, "formation_energy_ev_per_atom": -1.822, "bulk_modulus_gpa": 116.13, "shear_modulus_gpa": 41.978, "failures": [], "structure_from_the_learned_potential": {"cubic_cell_side_angstrom": 10.896, "positions_angstrom": {"Ga": [[9.533, 4.856, 6.624], [2.045, 10.877, 5.306], [7.719, 3.76, 0.716], [1.62, 8.998, 8.543], [8.762, 10.295, 10.018], [0.941, 4.76, 8.862], [8.896, 2.764, 8.718], [1.517, 6.694, 6.865], [4.222, 3.379, 8.909], [6.96, 5.402, 8.788], [10.228, 8.707, 1.466], [3.143, 6.37, 4.417], [3.021, 3.873, 5.957]], "In": [[10.767, 5.311, 1.031], [8.776, 4.121, 3.712], [7.574, 6.673, 2.106], [7.281, 7.119, 6.096], [7.83, 9.589, 3.9], [4.904, 0.964, 4.988], [0.846, 3.318, 3.34], [3.95, 6.509, 8.376], [4.685, 5.846, 0.71], [4.634, 9.119, 6.637], [2.399, 8.174, 0.904], [5.967, 8.511, 9.904], [6.155, 1.149, 9.902], [10.414, 6.958, 4.263], [9.422, 7.157, 9.323]], "O": [[2.516, 1.165, 1.361], [7.012, 10.144, 10.645], [1.738, 1.496, 9.878], [8.592, 6.185, 7.677], [2.549, 4.154, 9.743], [4.065, 7.482, 10.339], [3.379, 6.998, 2.379], [3.993, 9.477, 1.532], [3.989, 8.133, 4.799], [9.151, 8.402, 5.416], [0.388, 10.1, 5.082], [8.825, 5.735, 5.117], [10.745, 2.956, 8.562], [5.167, 1.917, 2.916], [9.754, 8.788, 10.543], [5.103, 5.048, 9.482], [2.4, 4.257, 4.287], [5.596, 10.227, 3.475], [10.457, 5.411, 9.857], [1.896, 6.388, 8.711], [2.83, 8.3, 7.393], [8.403, 0.773, 3.889], [8.126, 1.076, 8.884], [7.306, 1.865, 0.668], [1.133, 1.569, 5.911], [10.15, 3.167, 4.944], [6.639, 1.312, 6.017], [5.626, 7.672, 7.804], [7.834, 3.933, 9.707], [0.161, 7.992, 7.751], [6.342, 4.699, 1.717], [6.301, 5.262, 6.977], [10.889, 1.383, 2.974], [4.404, 2.219, 10.385], [3.77, 4.158, 1.613], [3.04, 0.618, 3.929], [9.969, 0.641, 0.052], [7.323, 6.881, 9.889], [8.692, 5.412, 1.019], [0.877, 9.728, 1.752], [9.253, 0.392, 6.483], [5.736, 2.671, 8.139], [1.954, 9.52, 10.214], [6.884, 3.7, 4.361], [0.99, 3.548, 1.237], [4.828, 5.671, 4.025], [6.814, 7.654, 3.904], [0.413, 5.086, 7.004], [8.448, 3.398, 7.026], [6.738, 9.393, 5.931], [9.046, 3.087, 1.945], [8.663, 9.441, 8.233], [8.777, 9.989, 1.975], [0.737, 10.57, 7.928], [3.211, 5.68, 6.438], [2.832, 2.93, 7.543], [4.619, 3.092, 5.365], [5.698, 10.433, 8.387], [10.625, 5.143, 3.15], [1.408, 7.044, 5.022], [0.59, 7.224, 1.118], [3.56, 10.881, 6.372], [9.306, 7.696, 2.72], [5.919, 7.57, 1.344]], "Sn": [[2.692, 2.93, 0.404], [4.11, 0.362, 2.28], [5.112, 3.9, 3.248], [7.361, 10.808, 7.271], [8.914, 1.088, 1.871], [1.256, 1.66, 7.937], [4.951, 8.246, 3.046], [10.184, 9.512, 6.758], [6.477, 3.346, 6.358], [1.043, 0.163, 0.308], [10.169, 1.153, 4.856]]}}, "structure_relaxed_by_dft": {"cubic_cell_side_angstrom": 10.884, "positions_angstrom": {"Ga": [[9.541, 4.816, 6.598], [2.047, 10.843, 5.301], [7.707, 3.758, 0.718], [1.603, 8.958, 8.551], [8.748, 10.292, 10.003], [0.946, 4.765, 8.859], [8.89, 2.754, 8.715], [1.521, 6.695, 6.852], [4.222, 3.38, 8.901], [6.961, 5.398, 8.774], [10.221, 8.695, 1.46], [3.131, 6.366, 4.386], [3.013, 3.874, 5.954]], "In": [[10.753, 5.299, 1.031], [8.77, 4.116, 3.701], [7.556, 6.671, 2.106], [7.272, 7.098, 6.085], [7.818, 9.582, 3.897], [4.895, 0.958, 4.982], [0.858, 3.32, 3.334], [3.946, 6.498, 8.374], [4.672, 5.836, 0.71], [4.626, 9.111, 6.635], [2.397, 8.167, 0.897], [5.958, 8.499, 9.901], [6.138, 1.144, 9.89], [10.396, 6.951, 4.258], [9.41, 7.144, 9.315]], "O": [[2.525, 1.166, 1.365], [6.993, 10.131, 10.647], [1.738, 1.501, 9.867], [8.592, 6.156, 7.666], [2.557, 4.175, 9.741], [4.051, 7.476, 10.329], [3.362, 6.986, 2.382], [3.988, 9.467, 1.519], [3.973, 8.146, 4.789], [9.134, 8.398, 5.408], [0.38, 10.08, 5.079], [8.814, 5.729, 5.108], [10.738, 2.948, 8.53], [5.167, 1.92, 2.917], [9.762, 8.791, 10.516], [5.109, 5.044, 9.483], [2.409, 4.269, 4.273], [5.614, 10.214, 3.448], [10.425, 5.386, 9.846], [1.885, 6.417, 8.724], [2.814, 8.298, 7.365], [8.397, 0.784, 3.884], [8.118, 1.061, 8.882], [7.285, 1.857, 0.674], [1.144, 1.571, 5.895], [10.134, 3.173, 4.961], [6.631, 1.308, 6.006], [5.623, 7.667, 7.806], [7.826, 3.928, 9.702], [0.14, 7.971, 7.737], [6.329, 4.696, 1.717], [6.279, 5.257, 6.961], [0.006, 1.384, 2.977], [4.401, 2.218, 10.386], [3.757, 4.155, 1.622], [3.05, 0.57, 3.911], [9.96, 0.656, 0.052], [7.324, 6.881, 9.89], [8.682, 5.412, 1.037], [0.885, 9.717, 1.764], [9.238, 0.396, 6.476], [5.74, 2.666, 8.132], [1.966, 9.532, 10.207], [6.882, 3.696, 4.354], [0.983, 3.532, 1.226], [4.837, 5.677, 4.027], [6.803, 7.638, 3.898], [0.437, 5.073, 6.987], [8.426, 3.379, 7.02], [6.718, 9.38, 5.918], [9.049, 3.083, 1.935], [8.634, 9.415, 8.216], [8.767, 9.978, 1.97], [0.724, 10.551, 7.929], [3.213, 5.677, 6.444], [2.833, 2.916, 7.541], [4.61, 3.085, 5.356], [5.676, 10.43, 8.376], [10.627, 5.138, 3.15], [1.406, 7.043, 5.001], [0.59, 7.212, 1.09], [3.554, 10.883, 6.391], [9.293, 7.689, 2.714], [5.906, 7.569, 1.337]], "Sn": [[2.689, 2.929, 0.406], [4.129, 0.365, 2.261], [5.105, 3.902, 3.254], [7.344, 10.792, 7.259], [8.894, 1.089, 1.867], [1.262, 1.646, 7.925], [4.942, 8.242, 3.04], [10.164, 9.502, 6.754], [6.466, 3.339, 6.345], [1.045, 0.174, 0.322], [10.164, 1.155, 4.854]]}}, "run_times": ["melt and quench on the learned potential PET-MAD-S 1.6 (with VASP's single points, to correct its pressure), 6 runs (98 to 103 atoms): 2,597 to 5,081 s each on 16 vCPUs (AMD EPYC, Intel Xeon).", "r²SCAN+rVV10 relaxation in VASP, 6 runs (98 to 103 atoms): 790 to 5,753 s each on 16 vCPUs (AMD EPYC, Intel Xeon).", "r²SCAN response to a field in VASP, 4 runs (98 to 103 atoms): 1,329 to 4,481 s each on 16 vCPUs (AMD EPYC, Intel Xeon).", "r²SCAN+rVV10 force constants in VASP, 4 runs (98 to 103 atoms): 1,338 to 2,199 s each on 16 vCPUs (AMD EPYC).", "r²SCAN+rVV10 elastic constants in VASP, 6 runs (98 to 103 atoms): 2,653 to 3,539 s each on 16 vCPUs (AMD EPYC, Intel Xeon).", "HSE06 levels in VASP, 4 runs (98 to 103 atoms): 208 to 434 s each on 16 vCPUs (AMD EPYC, Intel Xeon).", "r²SCAN optical spectrum in VASP, 4 runs (98 to 103 atoms): 1,878 to 2,236 s each on 16 vCPUs (AMD EPYC)."]}